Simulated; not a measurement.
{"formula": "Ba3Fe2AlO9", "space_group": "P-3m1", "property": "Bader charges", "method": {"name": "r²SCAN+U (U = 2.5 eV on Fe), with Bader's analysis of the density", "program": "our DFT code", "known_error": "In our tests on over 100 crystals, our DFT code's and VASP's mean charges of an element differed by 0.01 e in the median, and by about 0.3 e at most, in perchlorates, where our DFT code's match a calculation with all the electrons."}, "notes": ["Sites are numbered by element in the order of the structure's list, and are given only where an element's atoms differ by 0.05 e or more.", "A Bader charge is not an oxidation state: in a salt it's usually smaller, and in an alloy it also counts how the atoms share the space.", "Our own script averages the atoms' charges, and gives any maximum of the density on a bond between two like atoms of a non-metal or metalloid to those atoms.", "Electrons between the atoms, as in an electride, count as an atom's unless the density has a maximum there.", "The remaining notes are on the crystal's structure and ground state.", "r²SCAN+U can choose the wrong magnetic order, or give one to a crystal that really has none."], "caution": "The crystal's structure or ground state is in some doubt; see the notes after the results.", "structure": {"cell": {"a": 5.586, "c": 6.836}, "sites": [["Ba", "1a", 0, 0, 0], ["Ba", "2d", "1/3", "2/3", 0.3325], ["Fe", "2d", "1/3", "2/3", 0.8269], ["Al", "1b", 0, 0, 0.5], ["O", "3e", 0.5, 0, 0], ["O", "6i", 0.1653, 0.8347, 0.6648]], "relaxed_in": "r²SCAN+U (U = 2.5 eV on Fe)", "starting_structure": "a calculated one from the Alexandria database"}, "values": {"mean_charges_e": {"Ba": 1.58, "Fe": 1.92, "Al": 2.58, "O": -1.24}, "charges_of_unlike_sites_e": {"O1": -1.13, "O2": -1.29}, "mean_basin_volumes_Å3": {"Ba": 19.7, "Fe": 7.1, "Al": 3.4, "O": 12.0}}, "ground_state": {"method": "r²SCAN+U", "program": "our DFT code", "energy_above_hull_meV_per_atom": 118, "magnetic_order": "ferromagnetic"}, "notes_on_the_results": {"notes": ["The remaining notes are on the crystal's structure and ground state.", "The crystal comes out as a metal with its U, which suits insulators: a U favours moments, and an order of charges or orbitals that would open a gap can be missed."]}, "run_times": {"this_property": ["Our DFT code, r²SCAN+U single point with Bader charges (15 atoms, 486 k-points, spin-polarised): 27 s on 16 vCPUs (Intel Xeon)."]}}